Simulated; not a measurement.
{"formula": "Co3Ni2Ga3", "space_group": "Pm", "property": "electric field gradients and quadrupole couplings", "method": {"name": "r²SCAN", "program": "our DFT code", "known_error": "In our tests on 74 crystals, none a known magnet or with a U, 83 quadrupole couplings lay typically 10% from the measured ones, but small ones can be far off, and in four salts with nearly degenerate d orbitals Fe's Mössbauer splittings were mostly 1.6 to 3 times too large."}, "notes": ["The gradients are for atoms at rest. Vzz is the tensor's principal value of largest size. A coupling is the size of eQVzz/h, for the isotope's tabulated quadrupole moment Q (Stone, IAEA, INDC(NDS)-0833, 2021). A site's number counts its element's sites in the structure's order.", "The gradients are those of the magnetic state, whose order, uneven filling of the orbitals or slight distortion can give a site a gradient or an asymmetry that the structure's symmetry forbids. Where it makes a site's atoms differ, the largest is given. An NQR line leaves out the hyperfine field of that order, which would split it.", "The remaining notes are on the crystal's structure and ground state.", "r²SCAN puts the magnetic metals Cr, Fe and Co too low in energy beside many of their compounds, so one that has been made can seem unstable, most of all where that element is among its competing phases.", "r²SCAN can give a metal moments that are too large, or that the real one lacks, and can choose the wrong order."], "caution": "Some of these results are doubtful; see the notes after them.", "structure": {"cell": {"a": 4.952, "b": 4.054, "c": 4.986, "beta": 109.95}, "sites": [["Co", "1a", 0, 0, 0], ["Co", "1a", 0.5041, 0, 0.0089], ["Co", "1b", 0.7472, 0.5, 0.2588], ["Ni", "1a", 0.4999, 0, 0.5067], ["Ni", "1b", 0.2334, 0.5, 0.7477], ["Ga", "1a", -0.0006, 0, 0.502], ["Ga", "1b", 0.2524, 0.5, 0.2455], ["Ga", "1b", 0.7328, 0.5, 0.764]], "relaxed_in": "r²SCAN", "starting_structure": "a calculated one from the Open Quantum Materials Database"}, "values": {"sites": {"Co1": {"Vzz_1e21_V_per_m2": -1.68, "asymmetry": 0.96, "isotope": "59Co", "quadrupole_coupling_size_MHz": 17.1, "highest_NQR_line_MHz": 3.29}, "Co2": {"Vzz_1e21_V_per_m2": -1.95, "asymmetry": 0.1, "isotope": "59Co", "quadrupole_coupling_size_MHz": 19.8, "highest_NQR_line_MHz": 4.23}, "Co3": {"Vzz_1e21_V_per_m2": 0.39, "asymmetry": 0.1, "isotope": "59Co", "quadrupole_coupling_size_MHz": 3.93, "highest_NQR_line_MHz": 0.84}, "Ni1": {"Vzz_1e21_V_per_m2": -2.02, "asymmetry": 0.5, "isotope": "61Ni", "quadrupole_coupling_size_MHz": 7.9, "highest_NQR_line_MHz": 4.11}, "Ni2": {"Vzz_1e21_V_per_m2": -1.96, "asymmetry": 0.7, "isotope": "61Ni", "quadrupole_coupling_size_MHz": 7.7, "highest_NQR_line_MHz": 4.15}, "Ga1": {"Vzz_1e21_V_per_m2": -2.93, "asymmetry": 0.84, "Vzz_axis": "at 56° to its shortest bond (to Ni)", "isotope": "69Ga", "quadrupole_coupling_size_MHz": 12.1, "highest_NQR_line_MHz": 6.72}, "Ga2": {"Vzz_1e21_V_per_m2": 1.65, "asymmetry": 0.3, "Vzz_axis": "at 70° to its shortest bond (to Co)", "isotope": "69Ga", "quadrupole_coupling_size_MHz": 6.84, "highest_NQR_line_MHz": 3.47}, "Ga3": {"Vzz_1e21_V_per_m2": 1.61, "asymmetry": 0.77, "Vzz_axis": "at 50° to its shortest bond (to Ni)", "isotope": "69Ga", "quadrupole_coupling_size_MHz": 6.68, "highest_NQR_line_MHz": 3.65}}}, "ground_state": {"method": "r²SCAN", "program": "our DFT code", "energy_above_hull_meV_per_atom": 52, "magnetic_order": "ferromagnetic"}, "notes_on_the_results": {"notes": ["By Löwdin's projections, Ga1's p orbital along the axis of Vzz holds 1.02 electrons, and the two across it 0.83 each on average; Ga2's p orbital along the axis of Vzz holds 0.82 electrons, and the two across it 0.91 each on average; Ga3's p orbital along the axis of Vzz holds 0.81 electrons, and the two across it 0.92 each on average. These counts move charge from anions to cations, so they compare only between sites with like neighbours, and to about 0.03 electron. In our tests an imbalance of under 0.2 electron followed the gradient poorly.", "The gradient at Ni1 and Ni2 is less sure than the known error says. In our repeats of gradients over 0.3 × 10²¹ V/m² that passed our other checks, our DFT code's and VASP's sizes differed by over a quarter at 17 of 48 sites of Ni and 12 of 44 of Ir, against 4% of all others.", "At Co1, Co2, Co3, Ni1 and Ni2, a coarser mesh of k-points may change the gradient by up to a quarter, or by 0.04 × 10²¹ V/m² where it is small.", "Where the asymmetry is near 1, Vzz's sign and axis say little."]}, "run_times": {"this_property": ["Our DFT code, r²SCAN single point with electric field gradients, 2 runs (8 atoms, spin-polarised): 3.5 min (1,936 k-points) and 7.0 min (4,000 k-points) on 16 vCPUs (AMD EPYC).", "Our DFT code, r²SCAN single point (8 atoms, 960 k-points, spin-polarised): 2.3 min on 16 vCPUs (AMD EPYC).", "Together these used 3.4 vCPU-hours."]}}